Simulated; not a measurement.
{"formula": "SrAgP", "space_group": "P6_3/mmc", "property": "point defect", "of": {"defect": "P vacancy"}, "method": {"name": "r²SCAN supercell at one k-point, searched from several starting structures in PBEsol, corrected for its size, and set against HSE06's band edges", "program": "VASP 6.6.1, with our DFT code for the band edges and the permittivity, and pydefect 0.10.1 for the correction", "known_error": "Seven anion vacancies' levels were 0.6 eV from measured ones on average; formation energies were 0.5 eV off for Schottky and Frenkel pairs, nearly all in halides, and a like calculation of neutral oxygen vacancies was 0.8 eV off."}, "notes": ["Charges from +3 to −1 were calculated, in a supercell of 48 atoms whose images lie 11.3 Å apart. There, at one mean-value k-point, away from Γ, VASP relaxed twelve defect structures with PBEsol, and then, with r²SCAN, the best at each charge that the defect held. A relaxation stops, often at its first step in the second functional, once it is predicted to gain under 4 meV more in the first or 8 meV in the second, and that gain is counted. One that runs out of steps may have up to 50 meV left. The size correction (after Kumagai and Oba) uses a static permittivity of 20 to 24 by axis."], "caution": "Some of these results are doubtful; see the notes after them.", "values": {"host_band_gap_eV": 0.89, "stable_charges": [1, 0], "transition_levels": [{"charges": "+1/0", "above_valence_band_eV": 0.6, "below_conduction_band_eV": 0.29}], "formation_energy_with_fermi_level_at_valence_band_top_eV": {"+2": 2.12, "+1": 1.37, "0": 1.97}, "formation_energy_with_fermi_level_in_mid_gap_eV": 1.81, "growth_for_these_energies": {"favours_the_defect": "most", "chemical_potentials_from_elements_at_0_K_eV": {"P": -1.66}, "in_equilibrium_with": ["solid SrAg₅ from the Materials Project", "solid Sr₃P₂ from the Materials Project"]}, "opposite_growth": {"chemical_potentials_from_elements_at_0_K_eV": {"P": -0.23}, "in_equilibrium_with": ["elemental Ag", "solid SrP₃ from the Materials Project"], "adds_to_formation_energy_eV": 1.43}, "unpaired_electrons": {"+1": 0, "0": 1}}, "structure": {"cell": {"a": 4.407, "c": 8.321}, "sites": [["Sr", "2a", 0, 0, 0], ["Ag", "2c", "1/3", "2/3", 0.25], ["P", "2d", "1/3", "2/3", 0.75]], "relaxed_in": "r²SCAN", "starting_structure": "a measured one from the Crystallography Open Database"}, "ground_state": {"method": "r²SCAN", "program": "our DFT code", "energy_above_hull_meV_per_atom": 0, "magnetic_order": "none"}, "notes_on_the_results": {"notes": ["Aligned by the mean electrostatic potential, HSE06's valence-band top lies 0.28 eV below r²SCAN's, and its conduction-band bottom 0.03 eV above r²SCAN's, whose gap is 0.58 eV with the supercell's settings. Unless it is said below, a deep level stays put while those edges move, so its depth changes by that edge's shift.", "At a charge of 0 the electron has a wide orbital made of the band's own states, so that electron's energy is counted from the conduction-band bottom, and moves with it from r²SCAN to HSE06.", "At a charge of +1, its 3 nearest Ag (at first 2.54 Å away) move by under 0.05 Å on average. At a charge of 0, with one unpaired electron and 37% of the atoms' spin on two Ag, its 3 nearest Ag (at first 2.54 Å away) move about 0.05 Å inwards.", "The following capture's numbers are only for information, and aren't settled, since a carrier has a wide orbital, which so small a cell confines. At a charge of 0 the defect can capture a hole from the valence-band top, which frees 0.60 eV. The atoms then move, by 1.9 amu^½ Å in mass-weighted distance, and give 0.21 eV to phonons, so the emission peaks at 0.39 eV. Of that relaxation, 0.10 eV is the correction for the cell's size, mostly for the ions' polarisation beyond it. The motion and its forces are only those within the cell. By the forces that set off that motion, the phonons' mean energy is 21 meV, and so the Huang–Rhys factor is 10. That makes the band 0.15 eV wide at half its height in the cold, and 0.25 eV at 300 K. The two states' parabolas cross 0.19 eV up, which is the classical barrier to capture without light. Any error in HSE06's gap passes into these energies.", "These further numbers aren't settled. A state at a charge of −1 isn't counted, since a carrier is too loosely held for this method to be trusted on its energy. If it is counted, then by r²SCAN's own states, at +3, +2, +1, 0 and −1, (0/−1) lies 0.03 eV below the conduction-band bottom. A carrier in a wide orbital is counted from its band edge there, and moves with it from r²SCAN to HSE06. The energy of so spread an electron depends on the cell. At its one k-point, the perfect crystal's lowest empty level lies 0.20 eV above the conduction-band bottom.", "With the Fermi level at the valence-band top, the formation energy is 3.12 eV at a charge of +3. By these runs that charge is never stable, and in a larger cell the defect may not keep it.", "At a charge of +2, where it isn't stable, the last carriers may be the band's own, which only so small a cell holds near the defect.", "The remaining notes are on the crystal's structure and ground state.", "At its size, the gap in r²SCAN is typically 20 to 40% too narrow, by our tests, and can be under half the real one."]}, "run_times": {"this_property": ["Our DFT code, r²SCAN single point (6 atoms, 75 k-points): 5 s on 4 vCPUs (AMD EPYC).", "Our DFT code, HSE06 single point with band energies (6 atoms, 144 k-points, bands at 1 k-point): 20 s on 16 vCPUs (AMD EPYC).", "Our DFT code, r²SCAN single point with band energies (6 atoms, 196 k-points, bands at 4 k-points): 8 s on 4 vCPUs (AMD EPYC).", "Our DFT code, r²SCAN DFPT Γ-point phonons, permittivity and Born charges with their ground state (6 atoms, 405 k-points, further k-points of its own for the field's response): 49 s on 16 vCPUs (AMD EPYC).", "pydefect, finite-size charge corrections, 16 runs: 2 s each on 4 vCPUs, summing to 32 s.", "Its runs, timed or not, include those on the perfect crystal, and any on an element, but not those behind its hull of competing phases."]}}